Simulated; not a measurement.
{"formula": "CsRbMoO4", "space_group": "P2_1/m", "property": "electric field gradients and quadrupole couplings", "method": {"name": "r²SCAN", "program": "dft", "known_error": "In our tests on 74 crystals, 83 quadrupole couplings of various elements lay typically 10% from the measured ones, and within 25% four times in five, though small ones can be far off."}, "notes": ["The gradients are for atoms at rest. Vzz is the tensor's principal value of largest size. A coupling is the size of eQVzz/h, for the isotope's tabulated quadrupole moment Q (Stone, IAEA, INDC(NDS)-0833, 2021). A site's number counts its element's sites in the structure's order.", "The remaining notes are on the crystal's structure and ground state.", "In a wide-gap oxide of Ti, V, Nb, Ta, Mo or W, the gap in r²SCAN is typically 0 to 15% below the measured edge of absorption, by our tests."], "structure": {"cell": {"a": 5.749, "b": 6.367, "c": 8.507, "beta": 104.69}, "sites": [["Cs", "2e", 0.1525, 0.25, 0.1163], ["Rb", "2e", 0.7919, 0.25, 0.4697], ["Mo", "2e", 0.4068, 0.25, 0.7392], ["O", "2e", 0.3105, 0.25, 0.5219], ["O", "2e", 0.725, 0.25, 0.7944], ["O", "4f", 0.2925, 0.0216, 0.8102]], "relaxed_in": "r²SCAN", "starting_structure": "a calculated one from the Alexandria database"}, "values": {"sites": {"Cs": {"Vzz_1e21_V_per_m2": -2.32, "asymmetry": 0.77, "isotope": "133Cs", "quadrupole_coupling_size_MHz": 0.192, "highest_NQR_line_MHz": 0.039}, "Rb": {"Vzz_1e21_V_per_m2": -4.53, "asymmetry": 0.71, "Vzz_axis": "towards a neighbouring O", "isotope": "87Rb", "quadrupole_coupling_size_MHz": 14.6, "highest_NQR_line_MHz": 7.9}, "Mo": {"Vzz_1e21_V_per_m2": 3.91, "asymmetry": 0.02, "isotope": "95Mo", "quadrupole_coupling_size_MHz": 2.08, "highest_NQR_line_MHz": 0.624}, "O1": {"Vzz_1e21_V_per_m2": 1.55, "asymmetry": 0.46, "isotope": "17O", "quadrupole_coupling_size_MHz": 0.957, "highest_NQR_line_MHz": 0.276}, "O2": {"Vzz_1e21_V_per_m2": 1.14, "asymmetry": 0.6, "isotope": "17O", "quadrupole_coupling_size_MHz": 0.705, "highest_NQR_line_MHz": 0.199}, "O3": {"Vzz_1e21_V_per_m2": 0.94, "asymmetry": 0.76, "isotope": "17O", "quadrupole_coupling_size_MHz": 0.58, "highest_NQR_line_MHz": 0.16}}}, "ground_state": {"method": "r²SCAN", "program": "dft", "energy_above_hull_meV_per_atom": 26, "magnetic_order": "none"}, "run_times": {"this_property": ["r²SCAN single point with electric field gradients (14 atoms, 144 k-points): 9 s on 16 vCPUs (Intel Xeon)."]}}